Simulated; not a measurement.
{"material": "amorphous Sb₄₇Te₂₉S₂₄", "family": "selector and phase-change alloys", "design": {"base": "Sb", "second": "S", "second_percent": 24, "third": "Te", "third_percent": 29, "fourth": null, "fourth_percent": 0}, "nominal_atomic_percent": {"S": 24.0, "Sb": 47.0, "Te": 29.0}, "method": "One cell of this glass, which learned potentials quenched from the melt and DFT then relaxed. One cell's values scatter about the glass's. The melts were cooled under a load, which was chosen to bring six trial glasses near their measured densities. So fast a quench leaves more disorder than a real glass has, and the composition may really crystallise or unmix. The cells were relaxed in r²SCAN+rVV10 at one k-point, without spin, first by VASP and then more tightly by our DFT code, which moved this cell's atoms by up to 0.26 Å. The density, the neighbours, the spectrum and HSE06's levels are our DFT code's, of the cells as it left them. The moduli, the formation energy and any dielectric constant are VASP's, of the cells as VASP had left them. A cell counts as relaxed if no force is over 0.15 eV/Å. A learned potential proposes how the ions follow a strain or a field, and directions in which it slides are pinned. That can leave one cell's modulus a fifth too high. The moduli are Voigt's averages, an upper bound. Neighbours are counted within 0.4 Å of the sum of their covalent radii but not across four-membered rings, and their means are over the atoms. The mean bond length averages each kind of bond's median. The formation energy is from the elements' crystals and molecules, whose runs had their own cutoff and k-meshes, with no correction. The electrons' responses are plain r²SCAN's. The spectrum is our DFT code's, of independent electrons on a 2×2×2 mesh, with the empty bands raised by HSE06's shift. Tauc's line is fitted where α is 100,000 to 400,000 per cm. The index is at 1550 nm, from that spectrum alone. The index leaves out the defects' absorption, below the Tauc gap or under 0.25 eV in r²SCAN. From that cut up to the foot of the range of Tauc's fit, or to 0.2 eV above the cut if that is higher, ε₂ is capped by a curve of Tauc's form, (1 − cut/E)², which is scaled to meet the spectrum there, so that ε₂ falls to zero with no step. That shape is a choice. The cut, and the share of ε₂ that the cap keeps, are the whole glass's. A nearly gapless cell's index can be a fifth from the others'. In plain r²SCAN this cell's gap is 0.69 eV at Γ, but 0.44 eV on the spectrum's mesh, so a gap at Γ overstates its band gap.", "check_against_measurements": {"summary": "Against measurements on chalcogenide films and glasses, this method's mean error, and its root-mean-square error in a change, were: density 3% low and 4% (32 cases, and 1 with no value); Young's modulus 14% low and 20% (32 cases); index 7% high and 11% (18 cases); dielectric constant κ 4% high and 24% (8 cases, and 2 with no value); Tauc gap 22% low and 29% (27 cases). Over amorphous materials of all sorts, they were 1% high and 2% for 50 bond lengths, and 1% high and 13% for 53 coordination numbers. Between like materials the Tauc gap did no better than predicting no change. There were too few cases to judge dielectric constant κ. No formation energy or thermal conductivity was compared. The check didn't have the cap on the spectrum, or our DFT code's relaxation, spectra and levels, so the errors with those are untested.", "properties": {"density": {"bar": "met", "least_change_taken_as_resolved": "10%"}, "Young's modulus": {"bar": "missed, with an error in a change of 20%, against a bar of 13% and 44% for predicting no change", "least_change_taken_as_resolved": "22%"}, "refractive index": {"bar": "missed, with an error in a change of 11%, against a bar of 3.5% and 22% for predicting no change", "least_change_taken_as_resolved": "13%"}, "mean bond length": {"bar": "missed, with an error in a change of 2.7% among films, against a bar of 2% and 22% for predicting no change", "least_change_taken_as_resolved": "4%"}, "mean coordination number": {"bar": "missed, with an error in a change of 13% (15% among films), against a bar of 10% and 69% for predicting no change", "least_change_taken_as_resolved": "17%"}}, "failed": {"Tauc gap, between like materials": "an error in a change of 29%, against a bar of 9% and 24% for predicting no change"}}, "atoms_in_the_cell": {"S": 24, "Sb": 48, "Te": 29}, "density_g_per_cm3": 5.345, "youngs_modulus_gpa": null, "mean_coordination": 2.535, "mean_bond_length_angstrom": 2.73, "formation_energy_ev_per_atom": -0.059, "refractive_index": 4.207, "tauc_gap_ev": 0.796, "bulk_modulus_gpa": null, "shear_modulus_gpa": null, "hse06_gap_between_levels_at_gamma_ev": 0.905, "failures": [], "structure_from_the_learned_potential": {"cubic_cell_side_angstrom": 14.535, "positions_angstrom": {"S": [[5.311, 13.435, 11.638], [1.554, 6.45, 9.284], [4.915, 5.846, 10.047], [4.167, 8.606, 2.94], [7.42, 12.799, 8.97], [6.068, 5.759, 2.293], [12.42, 0.498, 3.269], [3.749, 10.912, 0.037], [5.767, 3.494, 7.738], [4.61, 2.591, 11.367], [8.002, 8.845, 2.642], [9.118, 12.223, 3.703], [10.705, 13.138, 12.883], [6.428, 0.28, 6.054], [3.982, 0.932, 3.405], [12.797, 7.223, 7.511], [5.214, 12.226, 3.478], [13.058, 10.516, 5.892], [2.937, 1.811, 6.295], [5.693, 10.944, 6.512], [7.859, 3.732, 4.865], [3.665, 8.997, 8.722], [0.175, 3.061, 8.335], [8.252, 6.522, 9.771]], "Sb": [[11.699, 13.762, 5.645], [2.029, 6.813, 2.585], [11.953, 7.717, 14.416], [9.839, 1.565, 5.657], [14.222, 8.258, 5.134], [7.009, 3.88, 0.877], [3.776, 6.711, 5.888], [2.608, 10.709, 3.082], [12.046, 9.783, 8.043], [3.937, 13.699, 5.14], [7.862, 4.746, 7.075], [6.507, 0.554, 8.542], [10.075, 9.866, 3.491], [14.323, 10.569, 13.525], [5.065, 11.073, 8.908], [13.169, 11.899, 2.62], [13.843, 13.167, 0.128], [5.309, 13.997, 1.764], [3.295, 4.644, 3.941], [3.354, 5.06, 8.301], [0.865, 2.205, 0.823], [10.789, 2.669, 2.247], [12.406, 1.863, 0.015], [4.93, 8.745, 0.544], [9.421, 7.72, 13.062], [6.591, 4.113, 10.8], [10.86, 6.28, 6.31], [9.423, 13.386, 1.573], [8.094, 6.49, 3.536], [2.42, 10.85, 12.418], [12.355, 0.613, 9.162], [8.279, 12.996, 12.286], [3.521, 8.371, 11.093], [0.082, 1.634, 3.627], [13.045, 4.095, 3.505], [5.304, 2.587, 5.412], [3.494, 4.681, 13.008], [12.523, 4.485, 13.323], [2.464, 2.229, 8.687], [10.765, 6.893, 10.678], [13.046, 11.514, 11.115], [5.129, 0.877, 13.099], [2.781, 13.647, 11.487], [7.59, 8.848, 9.591], [14.2, 4.99, 9.834], [10.983, 0.948, 12.184], [0.7, 11.859, 6.987], [7.887, 12.078, 6.638]], "Te": [[0.054, 9.376, 2.379], [11.199, 10.504, 0.784], [0.365, 10.135, 9.473], [7.637, 0.874, 2.57], [6.002, 9.355, 11.964], [14.019, 0.266, 6.868], [7.41, 11.927, 0.234], [9.371, 9.502, 6.762], [10.842, 4.05, 11.027], [11.844, 3.486, 6.402], [11.764, 7.051, 3.764], [8.106, 1.392, 12.793], [3.776, 3.17, 0.807], [6.636, 7.195, 6.083], [2.401, 9.778, 5.8], [0.485, 3.565, 12.152], [9.085, 1.796, 8.409], [6.328, 5.633, 13.216], [1.958, 14.009, 0.304], [9.63, 5.111, 0.936], [0.931, 5.273, 5.455], [14.135, 14.152, 11.192], [9.654, 10.01, 11.218], [14.496, 5.167, 1.248], [2.598, 7.274, 14.294], [1.101, 13.118, 4.191], [13.452, 7.672, 12.01], [11.007, 12.745, 8.486], [3.111, 13.195, 8.544]]}}, "structure_relaxed_by_dft": {"cubic_cell_side_angstrom": 14.743, "positions_angstrom": {"S": [[5.338, 14.175, 11.086], [1.604, 6.271, 9.364], [4.887, 6.116, 10.207], [4.379, 8.576, 3.448], [7.56, 12.935, 8.551], [6.073, 5.724, 2.416], [12.829, 0.569, 3.223], [3.874, 10.836, 0.845], [6.026, 3.585, 7.768], [4.507, 2.973, 11.534], [8.213, 8.99, 2.557], [9.348, 12.527, 3.664], [10.604, 13.378, 12.851], [6.826, 0.475, 5.912], [4.179, 0.998, 3.391], [13.177, 7.05, 7.625], [5.277, 12.431, 3.597], [12.957, 10.249, 5.844], [3.321, 1.898, 6.308], [5.259, 10.903, 6.597], [8.413, 4.026, 4.987], [3.607, 9.3, 9.191], [0.833, 2.505, 8.767], [8.278, 6.659, 10.19]], "Sb": [[11.86, 13.819, 5.762], [1.914, 6.717, 2.753], [11.96, 8.047, 0.161], [10.188, 1.595, 5.827], [14.355, 8.297, 5.09], [7.007, 4.038, 0.884], [4.045, 6.803, 5.915], [2.956, 10.665, 3.317], [12.314, 9.45, 8.109], [3.918, 14.011, 5.155], [8.091, 4.898, 7.206], [6.821, 0.561, 8.403], [10.107, 10.066, 3.7], [0.467, 10.866, 13.59], [4.808, 11.433, 8.953], [13.318, 11.837, 2.527], [14.077, 13.183, 0.101], [5.397, 14.119, 1.777], [3.478, 4.692, 3.997], [3.563, 5.133, 8.375], [0.815, 2.214, 0.806], [11.195, 2.429, 2.344], [12.46, 1.811, 14.593], [5.144, 8.744, 1.066], [9.483, 7.918, 13.353], [6.622, 4.527, 10.933], [11.13, 6.091, 6.589], [9.549, 13.632, 1.502], [8.329, 6.574, 3.488], [2.982, 11.97, 12.82], [12.582, 0.349, 9.264], [8.172, 13.245, 12.445], [3.214, 9.248, 11.591], [0.165, 1.908, 3.674], [13.276, 4.259, 3.55], [5.586, 2.603, 5.409], [3.421, 4.94, 13.221], [12.702, 4.446, 13.468], [3.259, 2.197, 8.84], [11.008, 7.145, 11.033], [13.362, 11.37, 11.458], [4.772, 0.952, 12.974], [2.82, 14.405, 11.194], [7.375, 8.911, 10.077], [14.635, 4.577, 9.709], [10.827, 1.041, 12.327], [0.501, 11.966, 6.789], [7.387, 12.134, 6.199]], "Te": [[0.164, 9.519, 2.427], [11.464, 10.815, 0.538], [0.036, 9.988, 9.43], [7.721, 0.86, 2.457], [5.907, 9.564, 12.428], [14.139, 0.342, 6.893], [7.513, 12.124, 0.236], [9.253, 10.024, 6.502], [11.152, 4.275, 11.14], [12.325, 3.393, 6.541], [11.472, 7.096, 4.006], [8.128, 1.401, 13.005], [3.606, 3.171, 0.676], [6.8, 7.343, 6.306], [1.996, 9.55, 6.165], [0.43, 3.569, 12.318], [9.388, 1.789, 8.548], [6.266, 5.827, 13.459], [1.832, 14.259, 0.615], [9.621, 5.161, 1.102], [1.034, 5.121, 5.43], [14.3, 14.029, 11.227], [9.541, 10.18, 11.507], [14.653, 5.381, 1.259], [2.802, 7.415, 0.054], [1.248, 13.276, 4.263], [13.433, 7.871, 12.488], [11.267, 12.737, 8.417], [2.638, 13.185, 8.338]]}}, "structure_as_vasp_had_left_it": {"cubic_cell_side_angstrom": 14.734, "positions_angstrom": {"S": [[5.383, 14.124, 11.107], [1.63, 6.323, 9.377], [4.904, 6.116, 10.232], [4.31, 8.477, 3.433], [7.567, 12.913, 8.545], [6.054, 5.634, 2.441], [12.745, 0.523, 3.237], [3.812, 10.837, 0.877], [6.024, 3.564, 7.801], [4.58, 2.95, 11.514], [8.154, 8.979, 2.605], [9.439, 12.55, 3.688], [10.642, 13.369, 12.909], [6.783, 0.454, 5.919], [4.164, 1.008, 3.408], [13.198, 7.092, 7.574], [5.318, 12.447, 3.578], [12.94, 10.271, 5.818], [3.291, 1.894, 6.336], [5.236, 10.939, 6.563], [8.433, 4.035, 5.006], [3.602, 9.311, 9.196], [0.781, 2.586, 8.745], [8.284, 6.691, 10.145]], "Sb": [[11.945, 13.901, 5.548], [1.925, 6.7, 2.724], [12.014, 7.984, 0.089], [10.173, 1.617, 5.794], [14.261, 8.21, 5.195], [6.976, 3.954, 0.874], [3.999, 6.768, 5.884], [2.849, 10.583, 3.406], [12.226, 9.655, 8.11], [3.958, 13.961, 5.142], [8.087, 4.885, 7.24], [6.79, 0.544, 8.416], [10.091, 10.012, 3.708], [0.465, 10.839, 13.594], [4.812, 11.441, 8.943], [13.35, 11.812, 2.548], [14.047, 13.162, 0.102], [5.406, 14.151, 1.786], [3.46, 4.643, 3.964], [3.571, 5.142, 8.397], [0.762, 2.215, 0.782], [11.024, 2.624, 2.308], [12.432, 1.876, 14.65], [5.085, 8.761, 1.05], [9.529, 7.891, 13.255], [6.655, 4.522, 10.932], [11.141, 6.11, 6.62], [9.574, 13.659, 1.522], [8.254, 6.541, 3.549], [3.004, 11.946, 12.883], [12.563, 0.251, 9.187], [8.21, 13.24, 12.461], [3.253, 9.227, 11.608], [0.091, 1.861, 3.656], [13.238, 4.26, 3.556], [5.535, 2.593, 5.433], [3.466, 4.93, 13.197], [12.674, 4.493, 13.44], [3.207, 2.215, 8.87], [11.038, 7.131, 10.917], [13.371, 11.411, 11.458], [4.832, 0.948, 12.988], [2.868, 14.388, 11.218], [7.393, 8.945, 10.045], [14.614, 4.663, 9.724], [10.884, 1.026, 12.331], [0.495, 11.972, 6.785], [7.402, 12.128, 6.184]], "Te": [[0.189, 9.467, 2.452], [11.468, 10.736, 0.595], [0.022, 10.035, 9.4], [7.739, 0.91, 2.485], [5.949, 9.585, 12.425], [14.188, 0.338, 6.87], [7.532, 12.134, 0.269], [9.21, 9.952, 6.526], [11.141, 4.255, 11.09], [12.309, 3.397, 6.544], [11.442, 7.082, 3.999], [8.175, 1.414, 12.995], [3.624, 3.146, 0.659], [6.776, 7.316, 6.288], [1.964, 9.499, 6.205], [0.427, 3.607, 12.32], [9.37, 1.753, 8.539], [6.307, 5.832, 13.467], [1.818, 14.253, 0.573], [9.619, 5.101, 1.121], [1.017, 5.138, 5.415], [14.308, 14.069, 11.207], [9.588, 10.185, 11.477], [14.622, 5.35, 1.251], [2.767, 7.394, 0.0], [1.272, 13.234, 4.224], [13.465, 7.879, 12.378], [11.227, 12.634, 8.322], [2.633, 13.192, 8.35]]}}, "notes_on_the_results": {"why_null": "Values of youngs_modulus_gpa, bulk_modulus_gpa and shear_modulus_gpa that aren't known to be sound are left out."}, "run_times": ["melt and quench on a learned NEP in LAMMPS, and an anneal on PET-MAD-S 1.6, 6 runs (99 to 101 atoms): 672 to 1,347 s each on 4 vCPUs (AMD EPYC, Intel Xeon).", "r²SCAN+rVV10 relaxation in our DFT code, 6 runs (99 to 101 atoms): 63 to 172 s each on 8 vCPUs (AMD EPYC, Intel Xeon).", "r²SCAN optical spectrum and HSE06 levels in our DFT code, 6 runs (99 to 101 atoms): 110 to 163 s each on 16 vCPUs (AMD EPYC)."]}